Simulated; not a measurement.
{"formula": "Sc3VC4", "space_group": "Immm", "property": "orbital make-up of the electronic states", "method": {"name": "r²SCAN, with Löwdin's projections of the states", "program": "our DFT code", "known_error": "In our tests on 61 crystals, our DFT code and VASP agreed within 0.05 eV on a centre and 1 point on a share nine times in ten, but another choice of orbitals often changes a share by 10 to 60% of itself, and typically moves a centre by 0.1 eV, or by 0.3 for an early metal's d and 0.7 for a metal's p."}, "notes": ["Our DFT code projects the states on free atoms' orbitals, made orthogonal by Löwdin's method, and our own script averages over energy, so counts and shares are approximate.", "A shell's centre is the mean energy of the middle 80% of its filled states, over all its element's atoms, and its marks are the means around their 10% and 90% points. Its count includes its share of the bonds, so a formally empty shell has one too.", "Energies are from the Fermi level, and states are counted down to −17 eV. A shell may have gaps between its marks, so its centre is a mean and needn't be a level. Weight in a distant band can pull a mark far out, and the centre too.", "Densities of states are of both spins, and are converged to about 5%, except beside narrow peaks and in dips. Those at the Fermi level are averaged over about 0.1 eV, so beside a steep edge they take in its tail.", "The rest of the states lies in shells that aren't named, such as most elements' outer s, or in no orbital, as between the atoms. Most metals' empty p shells aren't projected on, so their neighbours' counts and shares take in part of that weight.", "The d shell of Sc is wide enough to take in part of the neighbours' states, so its weight in the filled states and at the Fermi level can be too high."], "caution": "The crystal's structure or ground state is in some doubt; see the notes after the results.", "structure": {"cell": {"a": 3.433, "b": 4.489, "c": 12.101}, "sites": [["Sc", "2a", 0, 0, 0], ["Sc", "4j", 0.5, 0, 0.3101], ["V", "2c", 0.5, 0.5, 0], ["C", "8l", 0, 0.3377, 0.3748]], "relaxed_in": "r²SCAN", "starting_structure": "a calculated one, made by putting other elements into a structure from the Materials Project or the Crystallography Open Database and relaxing it with the learned potential PET-OMat"}, "values": {"filled_shells": {"Sc 3d": {"electrons_per_atom": 1.8, "centre_eV": -2.73, "lower_mark_eV": -8.5, "upper_mark_eV": -0.5}, "V 3d": {"electrons_per_atom": 3.8, "centre_eV": -1.96, "lower_mark_eV": -5.7, "upper_mark_eV": -0.4}, "C 2p": {"electrons_per_atom": 3.4, "centre_eV": -4.24, "lower_mark_eV": -8.7, "upper_mark_eV": -1.1}}, "states_at_the_fermi_level_per_eV_per_atom": 0.33, "mean_states_per_eV_per_atom_in_ranges_from_the_fermi_level": {"−1.5 to 0 eV": 0.5, "−0.3 to 0 eV": 0.39, "0 to 0.3 eV": 0.42, "0 to 1.5 eV": 0.41}, "shares_at_the_fermi_level_percent": {"V 3d": 38, "Sc 3d": 31, "C 2p": 27, "the rest": 5}, "states_at_the_fermi_level_per_eV_per_atom_of_its_element": {"Sc 3d": 0.27, "V 3d": 0.99, "C 2p": 0.18}}, "ground_state": {"method": "r²SCAN", "program": "our DFT code", "energy_above_hull_meV_per_atom": 54, "magnetic_order": "antiferromagnetic"}, "notes_on_the_results": {"notes": ["Within 1.5 eV of the Fermi level the density of states, per eV and atom and averaged over about 0.1 eV, is highest (0.75) at −0.80 eV. It stays above half of that from −1.08 to −0.12 eV. Within 1.5 eV of the Fermi level it is lowest (0.21) at +0.85 eV.", "The remaining notes are on the crystal's structure and ground state.", "Only some starts reach its moments, and DFT often gives such a metal moments that the real one lacks, so this one's may not be real."]}, "run_times": {"this_property": ["Our DFT code, r²SCAN single point with density of states (16 atoms, 486 k-points, 2,560-point k-mesh for the density of states, spin-polarised): 84 s on 16 vCPUs (AMD EPYC)."]}}